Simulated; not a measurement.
{"property": "binding energies and charge levels of a defect pair", "host": "diamond", "formula": "C", "space_group": "Fd-3m", "defect": "B on a site of C next to Ge on a site of C", "symbol": "B_C–Ge_C", "method": "The defects' values and the gaps are calculated by DFT, and not measured. The main ones are the hybrid HSE06's, with r²SCAN's beside them where those were obtained. The program is the DFT code, a plane-wave PAW code, at 420 eV, with one mean-value k-point in each supercell. In every functional the cell is held at r²SCAN's lattice, and the host's sites and the distances between them are r²SCAN's. At each charge r²SCAN relaxed many starts in the small cell (sites, bonds made or broken, spins and random moves), and the best of those in the main cell. HSE06 then relaxed the best few at the charges that might be stable, with further starts where a carrier might settle on one atom. In the main cell the lowest states' energies add r²SCAN's change from that k-point to a 2×2×2 mesh. Charged cells have Kumagai and Oba's correction (Phys. Rev. B 89, 195205), by our own code, with the static permittivity. Band edges are the perfect crystal's in the same functional, a hybrid's from a coarse mesh plus r²SCAN's change to a fine one, and they aren't shifted to the measured gap. As a check of the size, r²SCAN's lowest structures were relaxed again in the large cell. There is no spin–orbit coupling, dispersion term or vibrational energy. Each run's spin is collinear and fixed. Open shells with no net spin were tried only on dangling bonds in a covalent crystal, or where some moments had turned over by themselves. Holes on separate anions were mostly tried only with parallel spins, so their net spin is undecided.", "known_error": "Against 60 measured levels of pairs, most of them in Si and none a deep one in an oxide, this method's HSE06 missed by 0.09 eV on average and by at most 0.42, so close levels or spins may be in the wrong order, and 14 of the 60 came out metastable or at or beyond a band's edge. Against 18 measured binding energies HSE06 missed by 0.21 eV on average and by at most 0.74, nearly always binding too strongly. Other functionals' values weren't checked against measurements. Levels in wide-gap oxides and nitrides are probably less sure, since they move with the share of exact exchange. The large cell moved about 95% of r²SCAN's levels and bindings by 0.09 eV or less, though it tends to move a layered host's further. Searching 61 defects again, with three times the random moves, found a lower state in HSE06 for 5 of them, by 0.2 to 0.5 eV, and at 7 of 183 stable charges.", "definitions": "The two parts are nearest neighbours of their kinds of site, and an interstitial lies beside its partner or on an atom beside it. A binding energy is the separate parts' energy less the pair's, so it's positive where they attract. At a fixed charge the parts share it in the cheapest way that their counted states allow, which may leave a hole (h⁺) or an electron (e⁻) to the crystal. At a given Fermi level each has its own stable charge, and electrons come and go at that level. A neutral defect is the lowest of its neutral state and its charged ones with their carriers given to the crystal, at the band's edge or self-trapped. Each charge has the lowest sites, shape and spin that were found for it, so a level may join states on unlike sites. Levels are thermodynamic. Stable charges, structures and unlabelled values are HSE06's. A level at or just beyond an edge is of a localised state, and may lie inside the real gap, above all where HSE06's is too narrow. Another functional's values are for the same charges, from its own valence band, and may lie outside its own gap. They're left out where no such state was obtained in it, or its lowest isn't counted. A state isn't counted if a carrier has over 30% of its weight spread on the far half of the atoms, so shallow, hydrogen-like levels are missing, and such a donor or acceptor shows as charged across the gap. Nor is one in which the host breaks down at an extreme charge, by joining its anions with more holes than the parts bring or by further atoms leaving their sites, though most that have a milder charge's shape do count, as do most pairs with v_O at +2. Such states weren't searched in full. A state's energy is its cell's less the perfect cell's, with its electrons exchanged at the valence band's top and no reservoir for its atoms. Its nearest atoms are in Å from its middle. An atom's moment is the spin in its share of the cell, which can be a neighbour's dangling bond's. A small v is a vacancy.", "notes_with_values_in_HSE06_unless_they_name_another_method": ["Some of these results are doubtful; see the notes after them."], "band_gap_eV": {"HSE06": 5.3, "r2SCAN": 4.36}, "binding_energies": {"at_fixed_charge": [{"reaction": "B_C(-1) + Ge_C(0) + 2 h⁺ → B_C–Ge_C(+1)", "binding_eV": {"HSE06": 1.16}}, {"reaction": "B_C(-1) + Ge_C(0) + h⁺ → B_C–Ge_C(0)", "binding_eV": {"HSE06": 0.66}}, {"reaction": "B_C(-1) + Ge_C(0) → B_C–Ge_C(-1)", "binding_eV": {"HSE06": -0.92, "r2SCAN": -0.94, "r2SCAN_in_the_large_cell": -0.93}}], "by_fermi_level_in_HSE06": [{"fermi_level": "the valence band's top", "reaction": "B_C(-1) + Ge_C(0) → B_C–Ge_C(+1) + 2 e⁻", "binding_eV": {"HSE06": 1.16}}, {"fermi_level": "mid-gap", "reaction": "B_C(-1) + Ge_C(0) → B_C–Ge_C(-1)", "binding_eV": {"HSE06": -0.92}}, {"fermi_level": "the conduction band's bottom", "reaction": "B_C(-1) + Ge_C(0) → B_C–Ge_C(-1)", "binding_eV": {"HSE06": -0.92}}], "between_neutral_defects_in_HSE06": {"binding_eV": {"HSE06": 0.66}, "with_their_carriers_in_the_crystal": ["B_C(-1)"]}, "further_apart_in_r2SCAN": {"charge": -1, "about": "Some pairings beyond nearest neighbours, on the nearest pair's kinds of site, each relaxed once at its spin, with no search. A negative energy means that it's bound more strongly.", "pairings": [{"sites_apart_Å": 2.52, "energy_above_the_nearest_pair_eV": {"r2SCAN": -1.06}}, {"sites_apart_Å": 2.95, "energy_above_the_nearest_pair_eV": {"r2SCAN": -1.08}}, {"sites_apart_Å": 3.56, "energy_above_the_nearest_pair_eV": {"r2SCAN": -0.98}}]}}, "stable_charges_in_HSE06": [1, 0, -1], "charge_transition_levels": [{"transition": "(+1/0)", "above_valence_band_eV": {"HSE06": 0.5, "r2SCAN": 0.07, "r2SCAN_in_the_large_cell": 0.05}, "below_conduction_band_in_HSE06_eV": 4.81}, {"transition": "(0/-1)", "above_valence_band_eV": {"HSE06": 1.58, "r2SCAN": 1.15, "r2SCAN_in_the_large_cell": 1.14}, "below_conduction_band_in_HSE06_eV": 3.72}], "parts_alone": {"B_C": {"stable_charges_in_HSE06": [-1], "charge_transition_levels": []}, "Ge_C": {"stable_charges_in_HSE06": [0], "charge_transition_levels": []}}, "states": [{"method": "HSE06, with r²SCAN's change to the finer mesh in its energy", "charge": 1, "stable_for_fermi_levels_eV": [0.0, 0.5], "net_spin_μB": 0, "structure": "One B lies 0.46 Å from a 4-fold site of C, with 3 C at 1.53 Å and 1 Ge at 1.97 Å. One Ge lies on a 4-fold site of C, with 3 C at 1.78 Å and 1 B at 1.97 Å. Those two atoms are 1.97 Å apart.", "energy_eV": {"HSE06": -3942.418}, "of_which_Kumagai_Oba_correction_eV": 0.426, "nearest_atoms": ["B -0.57 0.57 0.57", "Ge 0.57 -0.57 -0.57", "C 0.66 1.21 1.21", "C -1.21 -0.66 1.21", "C -1.21 1.21 -0.66", "C -0.47 -1.59 -1.59", "C 1.59 -1.59 0.47", "C 1.59 0.47 -1.59"]}, {"method": "HSE06, with r²SCAN's change to the finer mesh in its energy", "charge": 0, "stable_for_fermi_levels_eV": [0.5, 1.58], "net_spin_μB": 1, "structure": "One B lies 0.34 Å from a 4-fold site of C, with 3 C at 1.54 Å and 1 Ge at 1.87 Å. One Ge lies on a 4-fold site of C, with 3 C at 1.78 Å and 1 B at 1.87 Å. Those two atoms are 1.87 Å apart. Its largest moments, in μB, are 0.31 on B and 0.20 on Ge.", "energy_eV": {"HSE06": -3941.921}, "of_which_Kumagai_Oba_correction_eV": 0, "nearest_atoms": ["B -0.54 0.54 0.54", "Ge 0.54 -0.54 -0.54", "C 0.59 1.28 1.28", "C -1.28 1.28 -0.59", "C -1.28 -0.59 1.28", "C -0.49 -1.56 -1.56", "C 1.56 0.49 -1.56", "C 1.56 -1.56 0.49"]}, {"method": "HSE06, with r²SCAN's change to the finer mesh in its energy", "charge": -1, "stable_for_fermi_levels_eV": [1.58, 5.3], "net_spin_μB": 0, "structure": "One Ge lies on a 4-fold site of C, with 1 B at 1.78 Å and 3 C at 1.78 Å. One B lies on a 4-fold site of C, with 3 C at 1.55 Å and 1 Ge at 1.78 Å. Those two atoms are 1.78 Å apart.", "energy_eV": {"HSE06": -3940.338}, "of_which_Kumagai_Oba_correction_eV": 0.183, "nearest_atoms": ["Ge -0.51 0.51 -0.51", "B 0.51 -0.51 0.51", "C -0.54 -1.32 1.32", "C 1.32 0.54 1.32", "C 1.32 -1.32 -0.54", "C 0.49 1.56 -1.56", "C -1.55 -0.49 -1.56", "C -1.56 1.56 0.49"]}], "search": {"charges_tried": [-3, -2, -1, 0, 1, 2, 3], "r2SCAN_relaxations_in_the_small_cell": 220, "r2SCAN_relaxations_in_the_main_cell": 8, "HSE06_relaxations": 3}, "host_crystal": {"lattice": "relaxed in r²SCAN", "primitive_cell_Å": ["0.0000 1.7800 -1.7800", "-1.7800 -1.7800 0.0000", "0.0000 1.7800 1.7800"], "atoms_Å": ["C -1.3350 0.4450 -1.3350", "C -0.4450 1.3350 1.3350"], "static_permittivity_in_r2SCAN_xx_yy_zz": [5.8, 5.8, 5.8], "supercells": {"small": {"atoms": 96, "nearest_image_Å": 8.7}, "main": {"atoms": 216, "nearest_image_Å": 10.7, "matrix": [[-3, 0, 3], [-3, 0, -3], [-3, -6, -3]], "k_point": [0.23, -0.23, -0.25]}, "large": {"atoms": 512, "nearest_image_Å": 14.2}}}, "notes_on_the_results": {"notes_with_values_in_HSE06_unless_they_name_another_method": ["B_C(0) has a state whose carrier is too diffuse for this cell (32% of it is on the far half of the atoms), which isn't counted. As the cell gives it, it would be stable by up to 0.30 eV, so a level near that band may be missing."]}, "run_times": ["search of many r²SCAN relaxations, four at a time, in the small cell, 10 runs (96 atoms): 187 to 575 s each on 16 vCPUs (AMD EPYC, Intel Xeon).", "r²SCAN relaxation, in the main cell, 12 runs: 29 to 97 s each on 8 vCPUs (AMD EPYC).", "HSE06 band edges, in the primitive cell (2 atoms): 8 s on 32 vCPUs (AMD EPYC).", "r²SCAN band edges, in the primitive cell, 2 runs (2 atoms): 6 to 27 s each on 32 vCPUs (AMD EPYC).", "HSE06 relaxation, in the main cell, 4 runs: 4 to 8 s each on one H100.", "r²SCAN single point, in the main cell on 2×2×2 k-points, 10 runs: 28 to 82 s each on 16 vCPUs (AMD EPYC).", "r²SCAN single point, in the main cell, 3 runs: 22 to 57 s each on 8 vCPUs (AMD EPYC, Intel Xeon).", "r²SCAN relaxation, in the large cell: 44 s on 32 vCPUs (AMD EPYC).", "r²SCAN relaxation, in the large cell, 3 runs: 5 to 8 s each on one H100."]}